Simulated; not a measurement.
{"formula": "K2RaU2O7", "space_group": "I4/mmm", "property": "magnetic ordering temperature, exchange couplings and magnons", "method": {"name": "r²SCAN+U (U = 1 eV on uranium) fit to collinear orders' energies, with a classical Monte Carlo", "program": "The DFT code and UppASD 6.0.2", "known_error": "Our tests had too few crystals with such spins to give its error."}, "notes": ["The couplings are from the energies of collinear orders, with the relaxed crystal held. 13 runs were made, in cells of up to 24 atoms. The k-meshes have 24 to 49 points.", "The Curie–Weiss temperature is much rougher than an ordering temperature, and can have the wrong sign where couplings compete.", "With the same couplings, quantum spins S would have mean-field and Curie–Weiss temperatures (S + 1)/S times as large as these classical ones.", "With a U the couplings and magnons may still be too strong. Classical spins order too low, which can hide that in the temperature.", "The remaining notes are on the crystal's structure and ground state.", "Nearly all the compounds of Ra from which the hull is built are copies of like elements' compounds, so a missing competing phase is likelier than usual.", "The ground state's moments on uranium are the spins alone, without the orbital moments that spin–orbit coupling brings. The real moments on uranium, and their order, may be quite different, or they may vanish.", "In our tests on UO₂, CeO₂ and CeF₃, the gap in r²SCAN+U was about 1 to 3 eV too narrow (against the measured gaps in Chen and Kaltsoyannis, J. Phys. Chem. C 126, 11426, 2022; Lukens et al., Chemical Science, 2023; and Itoh et al., Journal of Luminescence, 2009).", "With spin–orbit coupling a gap in r²SCAN+U is usually too narrow, so it needn't be nearer the real one than the gap without.", "r²SCAN+U can choose the wrong magnetic order, or give one to a crystal that really has none."], "caution": "Some of these results are doubtful; see the notes after them.", "values": {"neel_temperature_K": null}, "structure": {"cell": {"a": 4.393, "c": 22.238}, "sites": [["K", "4e", 0, 0, 0.1929], ["Ra", "2a", 0, 0, 0], ["U", "4e", 0, 0, 0.3998], ["O", "2b", 0, 0, 0.5], ["O", "4e", 0, 0, 0.3113], ["O", "8g", 0, 0.5, 0.0922]], "relaxed_in": "r²SCAN+U (U = 1 eV on uranium)", "starting_structure": "a guess, made by putting other elements into another crystal's structure, with its cell estimated from like compounds, by learned potentials and a fit to DFT's volumes"}, "ground_state": {"method": "r²SCAN+U", "program": "dft", "energy_above_hull_meV_per_atom": 0, "magnetic_order": "antiferromagnetic"}, "notes_on_the_results": {"notes": ["Because of the f moments of U, none of the figures below is given as a value.", "They are fitted to E = −Σ J e·e over pairs of unit vectors, so a positive J favours parallel spins. There are 6 couplings, out to 7.6 Å, which take in those of longer bonds. The fit misses the energies by 0.00 meV per spin, where those energies span 9.0 meV per spin. The spins are U 1.0 μB, by the orders' net moments. Spin–orbit coupling is left out, and the functional describes the f moments of U badly, so what follows may be far from the truth.", "The chief couplings in meV, each with the first atom's number of such neighbours and how their spins lie: U–U −1.33 (4 at 4.39 Å, opposed), −3.61 (1 at 4.46 Å, opposed), 0.00 (4 at 6.21 Å, parallel), −0.01 (4 at 6.26 Å, parallel), 0.00 (4 at 7.35 Å, half opposed), −0.01 (4 at 7.65 Å, opposed).", "All of one atom's couplings add up to: U +8.92 meV. In such a sum each counts as positive where it favours this order. In the model, parallel spins lie 9.0 meV per spin above this order, with the structure held.", "In the model this order is stable against every small turn, so no spiral, canting or other order lies lower.", "In a classical Monte Carlo (UppASD) it orders at 15 K, against 35 K in mean field. In one direction its order has next to no stiffness, since its layers or chains are hardly coupled or since couplings cancel, and a lone layer or chain of such spins never quite orders. So the Monte Carlo's figure is only an estimate: the temperature at which the order spreads across the finite sample that was simulated, or across one of its layers. Whether and where the real crystal orders would depend on its anisotropy and on quantum fluctuations, which are left out. The Curie–Weiss temperature is −35 K for these classical spins.", "Magnons, by UppASD's linear spin-wave theory without anisotropy: their band is 18 meV wide, and long waves travel at 6.5 km/s in the fastest direction. The long waves' speed in the slowest direction couldn't be settled."]}, "run_times": {"this_property": ["r²SCAN+U single point, 9 runs (spin-polarised): from 50 s (12 atoms, 49 k-points) to 4.6 min (24 atoms, 24 k-points) on 4 vCPUs (Intel Xeon), summing to 18 min.", "r²SCAN+U single point, 4 runs (24 atoms, 36 k-points, spin-polarised): 24 to 91 s each on 16 vCPUs (Intel Xeon), summing to 3.3 min.", "UppASD, classical Heisenberg Monte Carlo temperature scan with the model's ground state and spin waves (4 spins and 42 couplings per cell, supercells of some thousands of spins): 73 s on 16 vCPUs (AMD EPYC).", "Together these used 2.4 vCPU-hours."]}}